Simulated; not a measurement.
{"formula": "LaNiRhSbP", "space_group": "P4/nmm", "property": "magnetic ground state among collinear orders", "method": {"name": "r²SCAN", "program": "dft", "known_error": "On metals with no moment on V to Ni or in an f shell in our tests, it told rightly whether a magnet has a net moment or is an antiferromagnet in 4 of 7, gave moments to 7 of 18 that have no magnetic order, and made weak magnets' moments several times too large. Its competing phases and elements may have used any of our builds. Put on one zero, their energies agreed within 0.13 meV per atom in nine of ten, but about one magnetic run in fifty ended in another state."}, "notes": ["The moments are spins alone, and a site's is that within a sphere whose radius is about 0.4 of its atom's shortest bond.", "The values with spin–orbit coupling rest on a further run, with no atom moved and the spins started along c. All the others leave it out.", "The magnetic orders were compared without spin–orbit coupling, which is strong on Rh, and can change which is lowest."], "caution": "Some of these results are doubtful; see the notes after them.", "values": {"magnetic_order": "antiferromagnetic", "kind_of_order_is_decided_in_this_method": false, "net_moment_μB_per_formula_unit": 0.0, "site_moments_μB": {"Rh": [0.39, -0.39]}, "with_spin_orbit": {"sizes_of_spin_moments_μB": {"Rh": 0.39}}, "without_it_on_the_same_k_points": {"sizes_of_spin_moments_μB": {"Rh": 0.4}}, "list_of_orders": [{"order": "the ground state's order (spins opposed in none of the Rh–Rh pairs at 3.02 Å and all at 10.07 Å)", "energy_meV_per_magnetic_atom": -1.2}, {"order": "parallel spins", "energy_meV_per_magnetic_atom": 0}, {"order": "spins opposed in half of the Rh–Rh pairs at 3.02 Å and all at 10.07 Å (0.2 μB on Rh)", "energy_meV_per_magnetic_atom": 11.4}, {"order": "spins opposed in half of the Rh–Rh pairs at 3.02 Å and none at 10.07 Å (0.2 μB on Rh)", "energy_meV_per_magnetic_atom": 13.1}]}, "structure": {"origin_choice": 2, "cell": {"a": 4.282, "c": 10.012}, "sites": [["La", "2c", 0.25, 0.25, 0.2318], ["Ni", "2c", 0.25, 0.25, 0.6472], ["Rh", "2a", 0.75, 0.25, 0], ["Sb", "2b", 0.75, 0.25, 0.5], ["P", "2c", 0.25, 0.25, 0.8706]], "relaxed_in": "r²SCAN", "starting_structure": "a calculated one from the Open Quantum Materials Database"}, "ground_state": {"method": "r²SCAN", "program": "dft", "energy_above_hull_meV_per_atom": 120}, "notes_on_the_results": {"notes": ["By their coarse meshes of k-points, the list's energies can be several meV off.", "The magnetic order is undecided, since the lowest states are too close to rank with confidence. One of them has a net moment of 0.4 μB per formula unit, and the values are for another. Spins are parallel out to 9.58 Å, and opposed in all of the Rh–Rh pairs at 10.01 Å and in all at 10.46 Å. The spins form alternating (001) layers, 10.0 Å apart. DFT often gives a metal weak moments that the real one lacks, so this one's may not be real.", "This is the lowest state found from ten collinear starts. The list's distances and energies, per Rh, are from rougher runs with fewer k-points, on the structure relaxed from parallel spins. With the two compared states relaxed and with the full k-points, this state lies 0.7 meV per Rh below parallel spins. The list leaves out further states, from +13.2 up."]}}